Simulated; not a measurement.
{"formula": "Ni2GaSeS2", "space_group": "P1", "property": "lattice thermal conductivity", "of": {"temperature_K": 600}, "method": {"name": "the phonons' Boltzmann equation with three-phonon, four-phonon and isotope scattering but none by spins, and wave-like tunnelling between branches, on forces from r²SCAN", "program": "The DFT code, phono3py 4.13 and FourPhonon 1.3, with our own scripts for the force constants", "known_error": "In our test of r²SCAN near 300 K on 44 crystals that are bonded in three dimensions, it lay typically 13% above single crystals' measured values and 50% above polycrystals', and one in ten was off by a factor of 2. None of those was a metal or a magnet, or held hydrogen."}, "notes": ["Se and S are ordered here on sites with like surroundings, over which a real sample may mix them at random. The conductivity is the ordered model's. Scattering by disorder is left out, so the disordered alloy's may be several times lower, above all where it mixes unlike masses.", "The conductivity is a mean over directions, for the perfect lattice as it is at 0 K, whether or not that survives to this temperature.", "The force constants were fitted to the forces in 142 randomly displaced supercells, without the long-range forces of Born charges, for which the crystal's gap in r²SCAN is too narrow.", "The forces are those of the antiferromagnetic state that was calculated, at 0 K. Heat that the spins carry is left out, and so is their scattering of phonons. That scattering would lower the lattice's part, above all where the spins are disordered. In our test at 300 K, MnF₂, MnO and MnTe, and NiO and Fe₂O₃ with a U, came out at 0.7 to 1.4 times their measured conductivities, but Cr₂O₃ at 3.4 times.", "The strongest bonds set the cubic forces' share, which says little of a loosely held atom.", "The carriers' medians are weighted by the heat that each mode carries, and that of the free path needn't be the product of the other two. These medians follow whichever modes still carry the heat, so more scattering can raise them.", "Branches are counted from the lowest at each wavevector.", "The phonons' mesh has 729 wavevectors, and a listed mode's share of the heat is that of all its equivalent wavevectors together. The modes nearest Γ also stand for the longer waves that the mesh misses, so their shares, and those of the lowest frequencies, depend on the mesh. The four-phonon rates are sampled at random, so the lifetime and share of a mode that is scattered mostly that way can be far off.", "Tunnelling between branches is in the conductivity, and is left out of the shares of the heat and of the medians.", "An element's sites are numbered in the order in which the structure lists them.", "The heat capacity and the diffusivity too are the vibrations' alone.", "Wavevectors q are in the reciprocal axes of the conventional cell.", "The remaining notes are on the crystal's structure and ground state.", "r²SCAN's large moments can open a gap in a chalcogenide or pnictide of Fe, Co or Ni that is really a metal, as FeSe is, though a real gap may also be over twice as wide.", "r²SCAN can choose the wrong magnetic order, or give one to a crystal that really has none."], "caution": "The crystal's structure or ground state is in some doubt; see the notes after the results.", "values": {"conductivity_W_per_m_K": 1.7, "conductivity_by_axis_W_per_m_K": {"a": 1.8, "b": 1.7, "c": 1.8}, "principal_conductivities_W_per_m_K": [1.6, 1.6, 1.9], "isotopically_pure_conductivity_W_per_m_K": 1.7, "conductivity_in_100_nm_grains_W_per_m_K": 1.4, "conductivity_by_axis_within_one_100_nm_grain_W_per_m_K": {"a": 1.4, "b": 1.4, "c": 1.4}, "frequency_below_which_heat_is_carried_in_100_nm_grains_cm-1": {"50%": 54, "90%": 131}, "percent_of_heat_by_the_lowest_three_branches_in_100_nm_grains": 63, "lattice_thermal_diffusivity_mm2_per_s": 0.79, "isochoric_heat_capacity_MJ_per_m3_K": 2.16, "heat_carriers": {"median_free_path_nm": 14, "median_speed_km_per_s": 2.5, "median_lifetime_ps": 5.6, "percent_of_heat_capacity_that_carries_half_the_heat": 0.65}, "frequency_below_which_heat_is_carried_cm-1": {"50%": 43, "90%": 120}, "percent_of_heat_by_frequency_cm-1": {"0 to 20": 11, "20 to 40": 35, "40 to 60": 20, "60 to 80": 10, "80 to 100": 9, "100 to 120": 5, "120 to 140": 4, "140 to 160": 3, "over 160": 2}, "percent_of_heat_by_branch": {"1": 21, "2": 27, "3": 23, "4": 3, "5": 3, "6": 3, "7 to 36": 19}, "modes_that_carry_the_most_heat": [{"branch": 3, "at": "q = (1/9, 1/9, 0)", "equivalent_wavevectors": 2, "frequency_cm-1": 35, "speed_km_per_s": 4.9, "lifetime_ps": 24, "percent_of_heat": 3.5}, {"branch": 3, "at": "q = (1/9, 1/9, 1/9)", "equivalent_wavevectors": 2, "frequency_cm-1": 37, "speed_km_per_s": 4.9, "lifetime_ps": 21, "percent_of_heat": 3.1}, {"branch": 3, "at": "q = (1/9, 0, 0)", "equivalent_wavevectors": 2, "frequency_cm-1": 32, "speed_km_per_s": 4.8, "lifetime_ps": 16, "percent_of_heat": 2.4}, {"branch": 3, "at": "q = (0, 1/9, 0)", "equivalent_wavevectors": 2, "frequency_cm-1": 32, "speed_km_per_s": 4.7, "lifetime_ps": 15, "percent_of_heat": 2.0}, {"branch": 3, "at": "q = (0, 0, 1/9)", "equivalent_wavevectors": 2, "frequency_cm-1": 30, "speed_km_per_s": 4.9, "lifetime_ps": 13, "percent_of_heat": 1.9}, {"branch": 3, "at": "q = (0, 1/9, 1/9)", "equivalent_wavevectors": 2, "frequency_cm-1": 38, "speed_km_per_s": 4.8, "lifetime_ps": 13, "percent_of_heat": 1.8}, {"branch": 2, "at": "q = (0, 0, 1/9)", "equivalent_wavevectors": 2, "frequency_cm-1": 15, "speed_km_per_s": 2.5, "lifetime_ps": 46, "percent_of_heat": 1.7}, {"branch": 1, "at": "q = (1/9, 1/9, 1/9)", "equivalent_wavevectors": 2, "frequency_cm-1": 19, "speed_km_per_s": 2.9, "lifetime_ps": 31, "percent_of_heat": 1.7}], "heat_capacity_weighted_anharmonic_linewidth_percent_of_frequency": 3.6, "that_linewidth_without_four_phonon_scattering_percent": 2.1, "cubic_forces_at_classical_thermal_displacements_percent_of_harmonic": 30, "four_phonon_percent_of_heat_carrying_phonons_scattering": 22, "tunnelling_percent_of_conductivity": 14}, "structure": {"cell": {"a": 6.437, "b": 6.474, "c": 6.561, "alpha": 70, "beta": 78.77, "gamma": 60.87}, "sites": [["Ni", "1a", 0, 0, 0], ["Ni", "1a", 0.0487, 0.4553, 0.4809], ["Ni", "1a", 0.3882, 0.3457, 0.9805], ["Ni", "1a", 0.7027, 0.1789, 0.521], ["Ga", "1a", 0.3555, 0.8129, 0.5114], ["Ga", "1a", 0.7179, 0.6359, 0.0114], ["Se", "1a", 0.3542, 0.9644, 0.1161], ["Se", "1a", 0.7189, 0.7741, 0.6145], ["S", "1a", 0.0341, 0.1035, 0.6423], ["S", "1a", 0.0468, 0.6123, 0.119], ["S", "1a", 0.3486, 0.4431, 0.6221], ["S", "1a", 0.6975, 0.2717, 0.1539]], "relaxed_in": "r²SCAN", "starting_structure": "a calculated one from the Open Quantum Materials Database"}, "ground_state": {"method": "r²SCAN", "program": "dft", "energy_above_hull_meV_per_atom": 54, "magnetic_order": "antiferromagnetic"}, "notes_on_the_results": {"notes": ["The direction of the lowest principal value lies 42° from the normal to a and b.", "The conductivity would be 30% higher without four-phonon scattering, and 1% lower in the relaxation-time approximation.", "Our own correction for the longest sound waves, which phono3py's mesh samples poorly, gives 13% of the conductivity.", "The grains' walls are taken to scatter every phonon. The conductivity in grains includes 0.24 W/(m K) of tunnelling, which was calculated again with the walls' scattering added to the modes' widths. The values by axis within one grain include tunnelling.", "Tunnelling isn't calculated again for the mean values without four-phonon scattering and with one isotope of each element, but is held at 0.24 W/(m K).", "By the fitted force constants, the lowest optical mode at Γ is 63 cm⁻¹, with 50% of its kinetic energy on Ni (21% on Ni3 and 21% on Ni4), 21% on S, 18% on Ga and 11% on Se; and the lowest mode of the waves that double the cell, at q = (1/2, 1/2, 0), is 39 cm⁻¹, with 32% of its kinetic energy on Ni (19% on Ni1), 28% on Ga (16% on Ga2 and 13% on Ga1), 22% on Se (16% on Se1) and 17% on S. Under 40 cm⁻¹ the fit can be off by tens of cm⁻¹, and can hide a weak instability. A mode can be low because its atoms are heavy, so these shares needn't show which atom is held most loosely.", "A separate calculation of its harmonic spectrum, by frozen waves, found no imaginary mode at its own wavevectors.", "The remaining notes are on the crystal's structure and ground state.", "The crystal's relaxation began in space group Cc with 12 atoms in the primitive cell, and didn't keep that symmetry."]}, "run_times": {"this_property": ["Drawing of randomly displaced supercells: 4 s on 4 vCPUs (AMD EPYC).", "r²SCAN single point, 146 runs (spin-polarised): from 87 s (72 atoms, 16 k-points) to 32 min (120 atoms, 40 k-points) on 16 vCPUs, summing to 17 h.", "phono3py and FourPhonon, phonon Boltzmann transport with three-phonon scattering and randomly sampled four-phonon processes, after a fit of force constants to given forces (12 atoms, 729 three-phonon q-points): 15 min on 16 vCPUs (AMD EPYC).", "Together these used 274 vCPU-hours."]}}